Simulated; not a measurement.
{"formula": "Ag3NSeO3", "space_group": "R3c", "property": "piezoelectric response", "method": {"name": "r²SCAN, from the Berry phases and stresses of strained cells, the Born charges and the vibrations at Γ, at 0 K", "program": "dft", "known_error": "In our tests of r²SCAN on three crystals like wurtzite, d₃₃ was 2 to 20% from the measured one, and a soft crystal's coefficients, or those whose electrons' and atoms' parts largely cancel, can be much further off."}, "notes": ["The coefficients are the independent ones of one domain, in Voigt's notation, with x along a and y in the plane of a and b. e is for a held strain, and d for a free crystal.", "The remaining notes are on the crystal's structure and ground state.", "r²SCAN puts Cu's and Ag's filled d levels too high, so such a compound's gap is typically 0.8 to 1.5 eV too narrow, and can close."], "structure": {"cell": {"a": 8.462, "c": 11.555}, "sites": [["Ag", "18b", 0.0609, 0.2614, 0], ["N", "6a", 0, 0, 0.068], ["Se", "6a", 0, 0, 0.2174], ["O", "18b", 0.0733, 0.2086, 0.2726]], "relaxed_in": "r²SCAN", "starting_structure": "a measured one from the Crystallography Open Database"}, "values": {"largest_longitudinal_e_C_per_m2": 0.8, "largest_longitudinal_d_pC_per_N": 18.6, "largest_shear_d_pC_per_N": 21.0, "size_of_hydrostatic_d_pC_per_N": 9.1, "largest_longitudinal_g_mV_m_per_N": 173, "largest_thickness_coupling_k2_percent": 9.5, "largest_shear_thickness_coupling_k2_percent": 6.7, "largest_clamped_film_e31f_C_per_m2": 0.38, "largest_harvesting_figure_GPa": 1.4, "e_C_per_m2": {"e15": -0.1, "e22": 0.05, "e31": 0.16, "e33": 0.8}, "d_pC_per_N": {"d15": -11.2, "d22": -1.2, "d31": -4.8, "d33": 18.6}, "elastic_constants_GPa": {"C11": 80.2, "C12": 52.0, "C13": 42.2, "C33": 64.6, "C44": 10.4, "C14": 7.6}}, "ground_state": {"method": "r²SCAN", "program": "dft", "energy_above_hull_meV_per_atom": 327, "magnetic_order": "none"}, "notes_on_the_results": {"notes": ["The longitudinal e is largest in size along c, at +0.80 C/m². Of that, +0.28 comes from the electrons with the atoms held, and +0.52 from the atoms' shifts, to which the vibration at 147 cm⁻¹ (57% O, 30% Ag and 11% Se, by kinetic energy) gives +0.67.", "A plate's most nearly longitudinal thickness vibration has a coupling k² of up to 9.5%, with the plate's normal along c. Along it, the static permittivity with the cell held is 10.6, and the stiffness against stretching is 65 GPa. A shear thickness vibration's k² is up to 6.7%, with the normal along (x, y, z) = (0.00, −0.61, 0.80). Its motion is along (x, y, z) = (0.00, 0.73, 0.68), with an e of 0.31 C/m² in size and a stiffness at zero field of 15.9 GPa. The static permittivity along that normal is 9.7.", "In a film that its substrate holds in the plane, the transverse coefficient e₃₁,f, which is the charge on its faces for a stretch in the plane, is up to 0.38 C/m² in size, with the film's normal along (x, y, z) = (0.00, −0.08, 1.00). With that normal, e₃₁,f is −0.38 C/m² for a stretch along (x, y, z) = (1.00, 0.00, 0.00), against −0.33 for one across that. Of the −0.38, −0.43 comes from the electrons with the atoms held, and +0.05 from the atoms' shifts. The harvesting figure e₃₁,f²/ε is up to 1.4 GPa, with the normal along (x, y, z) = (0.00, −0.08, 1.00), where the film's relative permittivity is 11.8.", "In size, the largest longitudinal d is 18.6 pC/N, along c. The largest voltage coefficient g of a plate with electrodes on its faces, which is d over the free crystal's permittivity, both along its normal, is 173 mV m/N, along c. The largest shear coefficient of any cut is 21.0 pC/N in size, with the field along (x, y, z) = (0.00, 0.54, 0.84), and the shear in a plane that contains the field. The hydrostatic coefficient, which is the polarisation that an equal pressure on all sides gives, is 9.1 pC/N in size. For a field along the polar axis, in whichever sense gives the larger result, the least of the three principal strain coefficients is −4.8 pC/N."]}, "run_times": {"this_property": ["r²SCAN DFPT Γ-point phonons, permittivity and Born charges with their ground state (16 atoms, 108 k-points, 108-point k-mesh for the density and further k-points of its own for the field's response): 1.9 min on 16 vCPUs (AMD EPYC).", "r²SCAN single point with Berry-phase polarisation (16 atoms, 6×6×6 k-mesh): 68 s on 4 vCPUs (AMD EPYC).", "r²SCAN single point with Berry-phase polarisation, 4 runs (16 atoms, 6×6×6 k-mesh): 38 to 75 s each on 16 vCPUs (AMD EPYC), summing to 3.5 min.", "Together these used 90 vCPU-minutes."]}}